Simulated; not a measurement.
{"material": "amorphous SiO₂/largely crystalline HfO₂ with an oxide layer of C, at 3.6×10¹⁴ cations/cm²", "family": "thinner and thicker dipole layers between amorphous silica and largely crystalline hafnia", "design": {"dopant": "C", "codopant": null, "share": 50, "cations": 4}, "added_cations_1e14_per_cm2": {"C": 3.63}, "method": "Learned potentials made this structure. NEP89 quenched the two films, and PET-MAD relaxed them, and then, with every mass set to 25 u, melted the middle of the stack at 5000 K, held it at 3200 K for 4.5 ps, cooled it to 1400 K in 9 ps and then to 100 K, and relaxed it. r²SCAN at 500 eV (PAW, Γ point, dipole correction) then relaxed it for up to 12 steps, towards 0.12 eV/Å. Atoms tagged 0 stayed where the potentials put them, and those tagged 2 moved as one body. The undoped stacks' and crystalline oxides' values were calculated beforehand in the DFT code, with the same PAW files. A threshold shift is the vacuum step of a blank, which is the same stack with a layer of HfO₂, less this stack's. In trials with C alone, at eight cations a cell, no chain of bonds joined the silica to the hafnia in 12 of 16 cells. The shift of such a cell is that of two separate faces with the oxide between them, and not of a bonded gate stack. About half of the carbon was free CO₂. The blank's layer has as many cations as this one. What HSE06 adds to the blank is taken from a blank with eight. No cell was tested for whether bonds still join the silica to the hafnia.", "check_against_measurements": "At this dose the method failed its check. With La, Al and Y, mean shifts from the blank were 0.165 V off, where predicting no shift gives 0.166, though the three came out in the measured order. From the stack with no layer, which wasn't the check's zero, they were 0.05 V off. The measured values were interpolated or scaled from other doses, and the other elements and quantities are unchecked at this one. No measured shift was compared for C.", "limits": "There is no silicon channel, gate metal or fixed charge, and the layer was put at the interface by hand. The potentials have no explicit long-range electrostatics. PET-MAD's energies favour large dipoles more than r²SCAN's do, so it probably exaggerates differences between layers. The slab's free faces can set its gap. The melt's height is fixed by an assumed volume for each oxide, which the added thickness mostly repeats.", "note": "This is one small glass. Its step scatters from glass to glass by 0.6 to 1.2 V, depending on the layer, so only the mean of many is a prediction. A state's shares are as the DFT code divides it among the atoms, and another division would give other shares.", "zero_of_the_shifts": "The blank only adds HfO₂ to HfO₂, which should shift nothing, yet its vacuum step lies 0.21 ± 0.05 V from that of the stack with no layer, for an unknown cause. So the zero of these shifts is unsure by about that much, and those from the blank were mostly more negative than the measured ones.", "r2SCAN": {"vacuum_step_hafnia_less_silica_eV": -0.485, "slab_gap_eV": 4.579, "highest_filled_state_shares": {"O": 0.95, "Si": 0.0, "Hf": 0.05, "C": 0.0}, "lowest_empty_state_shares": {"O": 0.63, "Si": 0.28, "Hf": 0.07, "C": 0.01}, "threshold_shift_V": -1.152, "largest_force_left_eV_per_angstrom": 0.548, "dopants": {"C": {"effective_coordination_number": 2.24, "oxygen_bond_angstrom": 1.192, "share_of_its_oxygens_on_Si": 0.11, "share_of_its_oxygens_on_Hf": 0.33}}, "Si_O_Si_bridges": 47, "oxygens_on_one_Si": 2, "O_O_bonds": 0}, "HSE06_on_that_structure": {"vacuum_step_hafnia_less_silica_eV": -0.541, "slab_gap_eV": 5.572}, "structure_from_the_learned_potentials": {"cell_angstrom": [10.5, 10.5, 28.0], "elements": "O O Si O Si O Si O O O O Si O Si O O Si O O O O O O Si O O O O Si O O O Si Si Si O O Si O O Si O Si O O Si Si O O Si O Si Si O Si Si O O O O O O O O O O O Si O O Si Si O O Hf Hf O O O Hf Hf O O O O Hf Hf O Hf O Hf Hf O O O O O O O Hf Hf O O O O O O O O O Hf Hf O O O Hf Hf O O Hf O Hf O O O O Hf O Hf Hf O Hf Hf O O O O O Hf O Hf O O O O C O C O O O C O O O C", "tags": "000011001110110101010000001100001000010110110011101011110100011001001010111221221112122122212111212211112111122112121222212221112221122212121221111111111111", "positions_angstrom": [[2.664, 7.051, 7.318], [5.564, 3.476, 7.789], [6.219, 0.589, 6.819], [2.446, 10.055, 8.729], [3.8, 3.881, 11.938], [7.93, 10.183, 10.181], [6.163, 3.412, 6.289], [1.375, 8.033, 5.285], [7.77, 9.14, 16.997], [7.001, 6.878, 10.037], [9.742, 8.386, 11.439], [8.824, 4.387, 7.107], [6.225, 4.706, 11.077], [6.256, 3.079, 11.468], [7.292, 1.156, 7.931], [0.557, 5.736, 11.234], [5.41, 6.345, 5.795], [4.4, 6.654, 9.813], [6.736, 7.254, 5.486], [0.063, 10.228, 9.828], [0.376, 8.959, 7.537], [8.032, 5.595, 7.787], [9.531, 3.603, 8.347], [0.558, 3.048, 8.369], [3.46, 4.846, 8.368], [6.916, 9.828, 6.085], [4.961, 2.817, 12.45], [6.268, 1.968, 10.234], [0.179, 8.973, 5.938], [4.008, 6.889, 5.101], [3.392, 2.081, 8.389], [5.607, 4.732, 5.472], [0.854, 4.097, 11.273], [7.649, 8.38, 6.277], [3.836, 6.4, 8.245], [9.908, 4.815, 5.966], [5.872, 1.86, 5.822], [9.4, 9.935, 10.922], [5.21, 6.528, 7.394], [1.295, 7.933, 9.86], [9.043, 2.183, 11.673], [7.77, 8.082, 7.887], [5.708, 6.292, 10.798], [9.527, 6.762, 9.423], [9.162, 8.438, 5.639], [3.307, 0.58, 7.767], [8.042, 6.818, 8.823], [9.478, 0.633, 12.078], [10.13, 3.326, 12.017], [0.934, 4.253, 5.861], [2.195, 3.745, 12.108], [4.21, 3.451, 8.653], [7.534, 1.169, 9.542], [3.411, 2.742, 14.793], [1.057, 9.287, 8.96], [4.675, 6.539, 13.616], [0.987, 2.714, 5.239], [4.104, 3.619, 10.32], [1.383, 4.032, 7.39], [1.86, 5.415, 5.228], [4.829, 0.07, 7.515], [1.08, 3.316, 9.862], [9.379, 3.38, 14.956], [2.594, 0.757, 6.312], [7.766, 3.491, 6.307], [8.804, 2.051, 10.066], [0.278, 0.039, 5.432], [2.464, 6.873, 5.698], [5.471, 7.034, 12.242], [0.528, 1.597, 7.621], [0.045, 7.171, 10.587], [1.073, 1.298, 6.091], [4.824, 5.039, 17.259], [10.104, 5.064, 17.236], [8.684, 5.209, 18.683], [2.511, 8.625, 22.478], [1.04, 8.628, 21.085], [2.397, 3.314, 19.13], [9.011, 8.636, 20.877], [2.512, 1.623, 22.477], [8.856, 8.656, 18.617], [10.219, 10.415, 19.147], [7.628, 3.42, 19.037], [1.365, 10.376, 22.899], [10.137, 1.678, 17.303], [2.512, 5.121, 22.476], [10.428, 3.374, 21.362], [4.906, 3.366, 19.21], [7.765, 5.127, 22.462], [3.81, 6.874, 22.848], [5.174, 6.876, 21.372], [3.526, 1.557, 18.726], [3.808, 10.374, 22.853], [4.919, 1.559, 17.315], [0.034, 8.609, 17.257], [2.107, 1.695, 17.21], [9.011, 1.626, 20.88], [8.845, 9.488, 14.308], [1.043, 5.124, 21.079], [5.172, 10.375, 21.375], [3.507, 5.106, 18.77], [5.17, 8.572, 17.299], [4.936, 10.354, 19.258], [2.092, 4.96, 17.274], [3.757, 8.629, 20.892], [4.071, 5.141, 12.965], [10.126, 6.844, 19.154], [0.233, 0.018, 15.165], [2.43, 7.07, 18.577], [6.287, 8.626, 21.079], [5.176, 3.374, 21.372], [0.941, 3.338, 17.71], [10.151, 3.378, 19.258], [6.289, 1.624, 21.086], [7.329, 4.973, 17.048], [10.43, 6.876, 21.361], [3.813, 8.562, 18.793], [9.062, 6.879, 22.83], [6.619, 10.373, 22.897], [7.764, 8.627, 22.464], [9.015, 5.127, 20.877], [6.045, 6.619, 17.014], [1.364, 3.376, 22.899], [9.06, 10.378, 22.84], [3.761, 1.622, 20.892], [1.781, 7.008, 15.479], [0.859, 0.016, 17.442], [2.791, 8.985, 15.614], [7.766, 1.624, 22.468], [10.426, 10.378, 21.365], [3.809, 3.371, 22.848], [6.341, 10.38, 17.651], [8.756, 1.662, 18.786], [6.289, 5.127, 21.078], [6.62, 3.379, 22.893], [1.367, 6.873, 22.893], [7.616, 6.977, 18.497], [9.06, 3.377, 22.833], [0.878, 6.681, 17.357], [3.761, 5.121, 20.892], [6.186, 3.309, 17.594], [1.043, 1.626, 21.083], [6.621, 6.877, 22.892], [7.658, 10.392, 19.169], [3.372, 7.532, 13.979], [2.646, 7.883, 15.077], [2.471, 10.142, 18.605], [9.775, 10.001, 14.728], [5.629, 3.225, 15.262], [9.012, 5.602, 14.403], [7.627, 2.713, 12.3], [4.515, 2.972, 15.003], [5.562, 6.521, 14.979], [4.898, 6.781, 19.208], [7.385, 1.634, 17.243], [9.189, 4.492, 14.681]]}, "structure_after_r2SCAN": {"cell_angstrom": [10.5, 10.5, 28.0], "elements": "O O Si O Si O Si O O O O Si O Si O O Si O O O O O O Si O O O O Si O O O Si Si Si O O Si O O Si O Si O O Si Si O O Si O Si Si O Si Si O O O O O O O O O O O Si O O Si Si O O Hf Hf O O O Hf Hf O O O O Hf Hf O Hf O Hf Hf O O O O O O O Hf Hf O O O O O O O O O Hf Hf O O O Hf Hf O O Hf O Hf O O O O Hf O Hf Hf O Hf Hf O O O O O Hf O Hf O O O O C O C O O O C O O O C", "tags": "000011001110110101010000001100001000010110110011101011110100011001001010111221221112122122212111212211112111122112121222212221112221122212121221111111111111", "positions_angstrom": [[2.664, 7.051, 7.318], [5.564, 3.476, 7.789], [6.219, 0.589, 6.819], [2.446, 10.055, 8.729], [3.73, 3.746, 11.863], [7.936, 10.106, 10.141], [6.163, 3.412, 6.289], [1.375, 8.033, 5.285], [7.556, 7.435, 16.586], [7.042, 6.842, 10.018], [9.763, 8.328, 11.42], [8.824, 4.387, 7.107], [6.242, 4.606, 10.921], [6.247, 3.017, 11.399], [7.292, 1.156, 7.931], [0.574, 5.679, 11.219], [5.41, 6.345, 5.795], [4.426, 6.644, 9.799], [6.736, 7.254, 5.486], [0.071, 10.19, 9.833], [0.376, 8.959, 7.537], [8.032, 5.595, 7.787], [9.531, 3.603, 8.347], [0.558, 3.048, 8.369], [3.46, 4.846, 8.368], [6.916, 9.828, 6.085], [4.948, 2.763, 12.369], [6.244, 1.87, 10.206], [0.179, 8.973, 5.938], [4.008, 6.889, 5.101], [3.392, 2.081, 8.389], [5.607, 4.732, 5.472], [0.834, 4.028, 11.274], [7.649, 8.38, 6.277], [3.836, 6.4, 8.245], [9.908, 4.815, 5.966], [5.872, 1.86, 5.822], [9.396, 9.874, 10.904], [5.21, 6.528, 7.394], [1.324, 7.9, 9.843], [9.016, 2.104, 11.665], [7.77, 8.082, 7.887], [5.751, 6.208, 10.734], [9.57, 6.748, 9.382], [9.162, 8.438, 5.639], [3.307, 0.58, 7.767], [8.073, 6.817, 8.81], [9.427, 0.551, 12.07], [10.094, 3.263, 11.974], [0.934, 4.253, 5.861], [2.143, 3.561, 12.103], [4.21, 3.451, 8.653], [7.531, 1.099, 9.534], [3.548, 1.64, 14.382], [1.069, 9.265, 8.961], [4.844, 6.204, 13.498], [0.987, 2.714, 5.239], [4.06, 3.559, 10.28], [1.383, 4.032, 7.39], [1.86, 5.415, 5.228], [4.829, 0.07, 7.515], [1.085, 3.288, 9.852], [9.134, 2.556, 14.544], [2.594, 0.757, 6.312], [7.766, 3.491, 6.307], [8.798, 1.982, 10.051], [0.278, 0.039, 5.432], [2.464, 6.873, 5.698], [5.62, 6.871, 12.211], [0.528, 1.597, 7.621], [0.078, 7.121, 10.567], [1.073, 1.298, 6.091], [5.006, 3.776, 16.703], [10.262, 3.834, 16.685], [8.856, 3.884, 18.164], [2.679, 7.347, 21.904], [1.208, 7.35, 20.51], [2.552, 2.095, 18.528], [9.179, 7.358, 20.303], [2.681, 0.345, 21.903], [8.974, 7.334, 18.12], [10.349, 9.147, 18.574], [7.787, 2.107, 18.45], [1.533, 9.098, 22.324], [10.261, 0.427, 16.68], [2.68, 3.843, 21.901], [10.597, 2.096, 20.788], [5.062, 2.081, 18.641], [7.934, 3.849, 21.888], [3.978, 5.596, 22.274], [5.343, 5.598, 20.798], [3.645, 0.321, 18.162], [3.977, 9.096, 22.279], [5.021, 0.291, 16.746], [0.038, 7.329, 16.707], [2.226, 0.452, 16.665], [9.18, 0.348, 20.306], [8.018, 8.576, 13.835], [1.212, 3.846, 20.505], [5.341, 9.097, 20.8], [3.679, 3.855, 18.148], [5.015, 7.452, 16.7], [5.079, 9.1, 18.701], [2.234, 3.748, 16.663], [3.925, 7.351, 20.318], [3.961, 5.101, 12.689], [10.332, 5.57, 18.611], [-0.354, -1.325, 14.555], [2.549, 5.776, 18.124], [6.455, 7.349, 20.504], [5.344, 2.096, 20.798], [1.095, 2.102, 17.124], [10.309, 2.103, 18.672], [6.457, 0.346, 20.511], [7.469, 3.818, 16.596], [10.598, 5.598, 20.786], [3.825, 7.347, 18.264], [9.23, 5.601, 22.256], [6.787, 9.095, 22.322], [7.932, 7.349, 21.89], [9.183, 3.85, 20.303], [6.292, 5.603, 16.736], [1.533, 2.098, 22.324], [9.228, 9.1, 22.266], [3.929, 0.344, 20.317], [2.219, 6.182, 15.209], [0.989, -1.241, 16.818], [2.32, 8.417, 15.342], [7.935, 0.346, 21.894], [10.595, 9.1, 20.791], [3.977, 2.093, 22.274], [6.372, 9.102, 17.085], [8.909, 0.353, 18.182], [6.457, 3.849, 20.504], [6.788, 2.101, 22.319], [1.536, 5.595, 22.319], [7.803, 5.637, 18.284], [9.228, 2.099, 22.259], [1.013, 5.46, 16.873], [3.929, 3.844, 20.317], [6.335, 2.09, 17.036], [1.211, 0.349, 20.509], [6.789, 5.599, 22.317], [7.814, 9.073, 18.493], [3.72, 7.356, 14.002], [2.723, 7.306, 14.879], [2.546, 8.92, 18.098], [9.072, 8.874, 14.204], [5.831, 1.876, 14.732], [9.01, 4.854, 14.27], [7.596, 2.66, 12.243], [4.676, 1.764, 14.549], [5.755, 5.719, 14.702], [5.088, 5.592, 18.581], [7.494, 0.314, 16.661], [9.055, 3.708, 14.438]]}, "run_times": ["melt and quench of 2 cells with the learned potential PET-MAD, 64 runs (156 atoms): 2,138 to 4,787 s each on 4 vCPUs (AMD EPYC, Intel Xeon).", "r²SCAN relaxation, 121 runs (156 atoms): 128 to 679 s each on 16 vCPUs (AMD EPYC, Intel Xeon).", "HSE06 single point, 3 runs (156 atoms): 426 to 552 s each on 16 vCPUs (AMD EPYC)."]}